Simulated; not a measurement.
{"formula": "SrCaAg2I6", "space_group": "R-3", "property": "Bader charges", "method": {"name": "r²SCAN+rVV10, with Bader's analysis of the density", "program": "our DFT code", "known_error": "In our tests on over 100 crystals, our DFT code's and VASP's mean charges of an element differed by 0.01 e in the median, and by about 0.3 e at most, in perchlorates, where our DFT code's match a calculation with all the electrons."}, "notes": ["A Bader charge is not an oxidation state: in a salt it's usually smaller, and in an alloy it also counts how the atoms share the space.", "Our own script averages the atoms' charges, and gives any maximum of the density on a bond between two like atoms of a non-metal or metalloid to those atoms.", "The values leave out spin–orbit coupling.", "The remaining notes are on the crystal's structure and ground state.", "r²SCAN+rVV10 puts Cu's and Ag's filled d levels too high, so such a compound's gap is typically 1 to 2 eV too narrow, and can close.", "With spin–orbit coupling a gap in r²SCAN+rVV10 is usually too narrow, so it needn't be nearer the real one than the gap without."], "structure": {"cell": {"a": 7.997, "c": 21.439}, "sites": [["Ag", "6c", 0, 0, 0.2459], ["Sr", "3a", 0, 0, 0], ["Ca", "3b", 0, 0, 0.5], ["I", "18f", 0.0057, 0.3227, 0.5819]], "relaxed_in": "r²SCAN+rVV10", "starting_structure": "a calculated one from the Alexandria database"}, "values": {"mean_charges_e": {"Ag": 0.37, "Sr": 1.55, "Ca": 1.53, "I": -0.64}, "mean_basin_volumes_Å3": {"Ag": 27.5, "Sr": 20.4, "Ca": 14.5, "I": 51.0}}, "ground_state": {"method": "r²SCAN+rVV10", "program": "our DFT code", "energy_above_hull_meV_per_atom": 61, "magnetic_order": "none"}, "run_times": {"this_property": ["Our DFT code, r²SCAN+rVV10 single point with Bader charges (10 atoms, 100 k-points): 34 s on 4 vCPUs (Intel Xeon)."]}}